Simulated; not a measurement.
{"formula": "NiIrF6", "space_group": "P-31c", "property": "electric field gradients and quadrupole couplings", "method": {"name": "r²SCAN+U (U = 2.4 eV on Ni)", "program": "our DFT code", "known_error": "These runs use our DFT code's usual PAW data, as the ground state did."}, "notes": ["The gradients are for atoms at rest. Vzz is the tensor's principal value of largest size. A coupling is the size of eQVzz/h, for the isotope's tabulated quadrupole moment Q (Stone, IAEA, INDC(NDS)-0833, 2021).", "Spin–orbit coupling is left out, which can move the gradients at and beside Ir. In our tests it moved some heavy elements' by next to nothing, and Bi's in Bi₂Se₃ by over half.", "The gradients are those of the magnetic state, whose order, uneven filling of the orbitals or slight distortion can give a site a gradient or an asymmetry that the structure's symmetry forbids. Where it makes a site's atoms differ, the largest is given. An NQR line leaves out the hyperfine field of that order, which would split it.", "The gradient at Ir depends on how its open d shell is filled, which spin–orbit coupling, left out here, can change. In our tests on four salts of Fe with nearly degenerate d orbitals, the splittings were mostly 1.6 to 3 times too large.", "The remaining notes are on the crystal's structure and ground state.", "The magnetic orders were compared without spin–orbit coupling, which is strong on Ir, and can change which is lowest.", "r²SCAN+U can choose the wrong magnetic order, or give one to a crystal that really has none."], "caution": "The crystal's structure or ground state is in some doubt; see the notes after the results.", "values": {"sites": {"Ni": {"Vzz_1e21_V_per_m2": 0.114, "asymmetry": 0.0, "isotope": "61Ni", "quadrupole_coupling_size_MHz": 0.448, "highest_NQR_line_MHz": 0.224}, "Ir": {"Vzz_1e21_V_per_m2": 44.1, "asymmetry": 0.0, "Vzz_axis": "along c", "isotope": "191Ir", "quadrupole_coupling_size_MHz": 871, "highest_NQR_line_MHz": 436}, "F": {"Vzz_1e21_V_per_m2": 18.2, "asymmetry": 0.12}}}, "structure": {"cell": {"a": 4.877, "c": 9.209}, "sites": [["Ni", "2c", "1/3", "2/3", 0.25], ["Ir", "2b", 0, 0, 0], ["F", "12i", 0.0053, 0.3258, 0.124]], "relaxed_in": "r²SCAN+U (U = 2.4 eV on Ni)", "starting_structure": "a calculated one from the Alexandria database"}, "ground_state": {"method": "r²SCAN+U", "program": "our DFT code", "energy_above_hull_meV_per_atom": 9, "magnetic_order": "ferromagnetic"}, "notes_on_the_results": {"notes": ["By Löwdin's projections in our DFT code, Ir's d orbitals hold 6.69 electrons, and dxy + dx²−y² − (dxz + dyz)/2 − dz² is +0.59, with z along the axis of Vzz. These counts move charge from anions to cations, so they compare only between sites with like neighbours, and to about 0.03 electron. A positive imbalance makes Vzz more positive, but uneven p orbitals, which aren't counted, often outweigh it.", "The gradient at Ir is less sure than the known error says.", "The gradient at Ni is less sure than the known error says. In our repeats of gradients over 0.3 × 10²¹ V/m² that passed our other checks, our DFT code's and VASP's sizes differed by over a quarter at 17 of 48 sites of Ni, against 4% of the sites of most other elements.", "The remaining notes are on the crystal's structure and ground state.", "The crystal lies 9 meV per atom above another structure of this formula, one built by analogy with a form of NiRhF₆, in space group R-3.", "The electrons with a U may settle in several states, and this is the lowest that a search found in this cell.", "The crystal has moments on Ir, which has no U, and in our tests on such compounds the gap in r²SCAN+U was typically a third of HSE06's.", "We don't give the band gap with spin–orbit coupling, which is in doubt."]}, "run_times": {"this_property": ["Our DFT code, r²SCAN+U single point with electric field gradients (16 atoms, 256 k-points, spin-polarised): 97 s on 4 vCPUs (Intel Xeon).", "Our DFT code, r²SCAN+U single point (16 atoms, 256 k-points, spin-polarised): 20 s on 16 vCPUs (AMD EPYC).", "Together these used 12 vCPU-minutes."]}}